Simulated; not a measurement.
{"formula": "Rb5Fe3O6", "space_group": "I-42d", "property": "electric field gradients and quadrupole couplings", "method": {"name": "r²SCAN+U (U = 2.5 eV on Fe)", "program": "dft", "known_error": "In our tests on 74 crystals, none a known magnet or with a U, 83 quadrupole couplings lay typically 10% from the measured ones, but small ones can be far off, and in four salts with nearly degenerate d orbitals Fe's Mössbauer splittings were mostly 1.6 to 3 times too large."}, "notes": ["The gradients are for atoms at rest. Vzz is the tensor's principal value of largest size. A coupling is the size of eQVzz/h, for the isotope's tabulated quadrupole moment Q (Stone, IAEA, INDC(NDS)-0833, 2021). A site's number counts its element's sites in the structure's order.", "The gradients are those of the magnetic state, whose order, uneven filling of the orbitals or slight distortion can give a site a gradient or an asymmetry that the structure's symmetry forbids. Where it makes a site's atoms differ, the largest is given. An NQR line leaves out the hyperfine field of that order, which would split it.", "The remaining notes are on the crystal's structure and ground state.", "In our tests on oxides, the gap in r²SCAN with a U missed measured ones by 0.5 eV on average, and was about as often too wide as too narrow.", "r²SCAN+U can choose the wrong magnetic order, or give one to a crystal that really has none."], "caution": "Some of these results are doubtful; see the notes after them.", "structure": {"cell": {"a": 8.668, "c": 14.775}, "sites": [["Rb", "4a", 0, 0, 0], ["Rb", "8c", 0, 0, 0.2446], ["Rb", "8d", 0.2856, 0.25, 0.125], ["Fe", "4b", 0, 0, 0.5], ["Fe", "8d", 0.7591, 0.25, 0.125], ["O", "8d", 0.971, 0.25, 0.125], ["O", "16e", 0.0777, 0.1581, 0.4253]], "relaxed_in": "r²SCAN+U (U = 2.5 eV on Fe)", "starting_structure": "a calculated one from the Materials Project"}, "values": {"sites": {"Rb1": {"Vzz_1e21_V_per_m2": -1.68, "asymmetry": 0.0, "Vzz_axis": "along c", "isotope": "87Rb", "quadrupole_coupling_size_MHz": 5.42, "highest_NQR_line_MHz": 2.71}, "Rb2": {"Vzz_1e21_V_per_m2": 5.85, "asymmetry": 0.07, "Vzz_axis": "at right angles to c", "isotope": "87Rb", "quadrupole_coupling_size_MHz": 18.9, "highest_NQR_line_MHz": 9.44}, "Rb3": {"Vzz_1e21_V_per_m2": 6.88, "asymmetry": 0.27, "Vzz_axis": "at 90° to its shortest bond (to O)", "isotope": "87Rb", "quadrupole_coupling_size_MHz": 22.2, "highest_NQR_line_MHz": 11.2}, "Fe1": {"Vzz_1e21_V_per_m2": -0.92, "asymmetry": 0.0}, "Fe2": {"Vzz_1e21_V_per_m2": 5.77, "asymmetry": 0.4}, "O1": {"Vzz_1e21_V_per_m2": -2.72, "asymmetry": 0.81, "isotope": "17O", "quadrupole_coupling_size_MHz": 1.68, "highest_NQR_line_MHz": 0.46}, "O2": {"Vzz_1e21_V_per_m2": 3.63, "asymmetry": 0.23, "isotope": "17O", "quadrupole_coupling_size_MHz": 2.24, "highest_NQR_line_MHz": 0.666}}}, "ground_state": {"method": "r²SCAN+U", "program": "dft", "energy_above_hull_meV_per_atom": 3, "magnetic_order": "ferrimagnetic"}, "notes_on_the_results": {"notes": ["Where the asymmetry is near 1, Vzz's sign and axis say little.", "The remaining notes are on the crystal's structure and ground state.", "The lowest calculated mixture of competing phases rests on the fitted energy of Fe, with which that metal's compounds are usually off by 0.1 eV for each of its atoms, and seldom by over 0.3. Alloys and other metal-rich compounds of Fe are left out in r²SCAN+U, and one of them might lower the mixture.", "The electrons with a U may settle in several states, and this is the lowest that a search found in this cell."]}, "run_times": {"this_property": ["r²SCAN+U single point with electric field gradients (28 atoms, 75 k-points, spin-polarised): 58 s on 16 vCPUs (AMD EPYC)."]}}